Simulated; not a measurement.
{"material": "amorphous Si₆₁Zr₃₉ oxide", "nominal_atomic_percent": {"O": 66.67, "Si": 20.33, "Zr": 13.0}, "how_its_cells_were_made": "The learned potential PET-MAD-S 1.6 cooled 6 melts of about 100 atoms (starting temperature 3700 to 4200 K) at 82 to 93 K/ps, with its pressure corrected to DFT's, to 45% of their starting temperature, and then to 300 K in a few ps. VASP, in r²SCAN+rVV10 without spin, then relaxed each glass's atoms and volume at 0 K. Springs kept the hot anions from pairing. So fast a quench leaves more disorder than a real glass has, and the composition may really crystallise or unmix.", "cells": 6, "density": {"method": "The volume that VASP's r²SCAN+rVV10 gave after the learned potential's quench.", "known_error": "It was 4% from the measured density (root mean square) in 45 oxide glasses and dense films.", "g_per_cm3": 3.36}, "thermal_conductivity": {"method": "Calculated by the harmonic theory of Allen and Feldman, in r²SCAN+rVV10 without spin, by our plane-wave PAW DFT code. That relaxed each cell's atoms again at its volume, to 0.003 eV/Å, and found its force constants by perturbation theory, at 500 eV and Γ. They were interpolated to 4×4×4 wavevectors, with the long-ranged forces of the Born charges. A mode's diffusivity sums its couplings to the others by the heat flux, and we gave that sum's delta function a Gaussian's standard deviation of 1.3 to 1.4 meV, which is four spacings of the lower half of the modes. The modes have Bose–Einstein statistics, and the structure is frozen at every temperature. Anharmonicity, the long free paths of sound waves, any electrons' heat and a film's interfaces are left out.", "known_error": "It usually reads low, and it failed its check on films. For about 55 bulk oxide glasses at room temperature, it gave a median 0.8 of the measured value, and 0.65 to 1.1 for eight in ten. About a quarter of those were measured as diffusivities, which we multiplied by our own heat capacities. For 19 oxide and nitride films the median was 0.8 too, but that range was 0.5 to 1.6, and it predicted the changes between one laboratory's films no better than assuming none. In–Zn and In–Ga–Zn oxides read 0.45 to 0.75, and no oxide of Hf or Zr could be checked. Other temperatures are nearly unchecked, and the cold values can be much lower still, as Si₃N₄'s was at 100 K.", "numerical_tests": "In tests on three to fourteen oxide cells each, other k-points, a higher cutoff or HSE06 moved the value at 300 K by under 2%. Twice the atoms moved Al₂O₃'s by 2%, and SiO₂'s by −1 ± 8%. VASP's force constants, with our own sum, agreed within 3% in two cells.", "cautions": ["Some of these results are doubtful; see the notes after them."], "at_300_k_w_per_m_k": 0.748, "its_standard_error_over_the_cells": 0.01, "by_cell_at_300_k_w_per_m_k": {"1": 0.777, "2": 0.686, "3": 0.78, "4": 0.772, "5": 0.735, "6": 0.737}, "thermal_diffusivity_at_300_k_mm2_per_s": 0.385, "by_temperature_w_per_m_k": {"100 K": 0.402, "150 K": 0.539, "200 K": 0.631, "250 K": 0.698, "300 K": 0.748, "400 K": 0.817, "500 K": 0.86, "600 K": 0.889}, "notes_on_the_results": {"cautions": ["In cell 2, some interpolated modes away from Γ are imaginary, and are left out."]}}, "minimum_thermal_conductivity": {"method": "Cahill and Pohl's formula, for comparison, with the speeds of sound from Voigt's averages of VASP's r²SCAN+rVV10 elastic constants. For those a learned potential proposed how the ions follow a strain.", "known_error": "For about 75 oxides and nitrides, the value at 300 K was a median 1.0 times the measured one, and 0.7 to 1.6 for eight in ten. Such cells' Young's moduli average about a fifth under the measured ones, so the speeds are probably a tenth low.", "longitudinal_and_transverse_speeds_km_per_s": [5.24, 3.0], "at_300_k_w_per_m_k": 0.96, "at_high_temperature_w_per_m_k": 1.1}, "thermodynamics": {"method": "Our harmonic sums over the same r²SCAN+rVV10 modes of our DFT code, at constant volume.", "known_error": "They weren't checked against measurements. They leave out anharmonicity, expansion, the glass transition and the configurational entropy.", "heat_capacity_j_per_g_k": {"100 K": 0.222, "150 K": 0.342, "200 K": 0.438, "250 K": 0.516, "300 K": 0.578, "400 K": 0.669, "500 K": 0.728, "600 K": 0.767}, "vibrational_entropy_at_300_k_j_per_k_and_mole_of_atoms": 16.3, "zero_point_energy_mev_per_atom": 90.1}, "vibrations": {"method": "Our sums over the same harmonic r²SCAN+rVV10 modes and Allen–Feldman diffusivities of our DFT code, with the cells pooled. A participation ratio is 1 where all atoms share a mode's energy equally.", "known_error": "They weren't checked against measurements. In four cells of various glasses, VASP's wavenumbers agreed within about 5 cm⁻¹ (root mean square). So small a cell describes the lowest band poorly, and overstates a localised mode's participation ratio.", "columns": ["per cent of the modes", "their mean diffusivity in mm²/s", "per cent of the conductivity at 300 K", "their mean participation ratio at Γ", "per cent of the infrared intensity at Γ, by the Born charges of every cell"], "by_wavenumber_per_cm": {"0 to 100": [6.9, 0.791, 21.5, 0.36, 0.4], "100 to 200": [14.5, 0.543, 29.9, 0.41, 1.8], "200 to 300": [14.5, 0.382, 19.6, 0.42, 5.2], "300 to 400": [13.3, 0.266, 11.2, 0.4, 8.7], "400 to 500": [11.4, 0.253, 7.9, 0.37, 12.0], "500 to 600": [8.0, 0.216, 4.1, 0.29, 7.1], "600 to 700": [5.5, 0.161, 1.7, 0.19, 6.8], "700 to 800": [4.9, 0.156, 1.1, 0.19, 5.6], "800 to 900": [4.4, 0.108, 0.5, 0.11, 10.6], "900 to 1000": [6.7, 0.172, 1.0, 0.16, 18.6], "1000 to 1100": [5.9, 0.26, 1.0, 0.18, 16.3], "1100 to 1200": [3.2, 0.253, 0.4, 0.1, 5.6], "1200 to 1300": [0.7, 0.084, 0.0, 0.04, 1.2]}}, "dielectric_response": {"method": "Perturbation theory in r²SCAN+rVV10 by our DFT code, on a shifted 2×2×2 mesh, with the ions' part from the harmonic modes at Γ. One soft mode can dominate that part in a cell, so these are medians over every cell.", "known_error": "These weren't themselves checked against measurements. In 356 oxide cells both constants were a median 2% above those of a method in VASP, whose static constant erred by about 25% against measured oxides. That one was 1.6 to 1.8 times too high for five of nine films with much La or Zr, and only 0.4 to 0.6 of the four highest measured constants, those of Nb₂O₅, SrTa₂O₆, LaLuO₃ and a bismuth borate.", "electronic_dielectric_constant": 2.94, "static_dielectric_constant": 8.53, "mean_born_charges_e": {"O": -1.95, "Si": 3.47, "Zr": 4.59}}, "run_times": ["r²SCAN+rVV10 relaxation, perturbation theory with a field and Allen–Feldman sums in our DFT code, 6 runs (99 to 102 atoms): 451 to 544 s each on 16 vCPUs (AMD EPYC)."]}